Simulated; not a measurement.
{"formula": "EuZnSi", "space_group": "P6_3/mmc", "property": "plasma frequency and Fermi velocity", "method": {"name": "r²SCAN", "program": "The DFT code and BoltzTraP2 26.3.1", "known_error": "In our tests on 28 metals, its plasma frequencies missed the measured ones by 13% in the median and were mostly too high, most of all in the magnets Fe and FeSn, at 1.7 and 2.6 times the measured."}, "notes": ["BoltzTraP2 interpolated the bands from 768 irreducible k-points. The sums over the Fermi surface are at 300 K, without spin–orbit coupling. The plasma frequency is Drude's, unscreened. All electrons are taken to have one mean free path λ, which isn't calculated. Correlations that make electrons heavier are left out.", "These are the figures of the magnetic order that is given, and can change much with that order.", "The remaining notes are on the crystal's structure and ground state.", "r²SCAN puts Eu's filled 4f levels too high, which narrows the gap of a compound of divalent Eu or closes it, and its volume can be 5% too small.", "r²SCAN can choose the wrong magnetic order in a metal."], "caution": "The crystal's structure or ground state is in some doubt; see the notes after the results.", "structure": {"cell": {"a": 4.208, "c": 8.608}, "sites": [["Eu", "2a", 0, 0, 0], ["Zn", "2c", "1/3", "2/3", 0.25], ["Si", "2d", "1/3", "2/3", 0.75]], "relaxed_in": "r²SCAN", "starting_structure": "a measured one from the Crystallography Open Database"}, "values": {"plasma_frequency_eV": 2.28, "rms_fermi_velocity_1e5_m_per_s": 2.7, "resistivity_times_mean_free_path_1e-16_ohm_m2": 29.2, "lowest_plasma_frequency_eV": 1.7, "highest_plasma_frequency_eV": 2.52, "resistivity_times_mean_free_path_along_best_axis_1e-16_ohm_m2": 24.3, "resistivity_times_mean_free_path_along_worst_axis_1e-16_ohm_m2": 48.4, "spin_polarisation_of_current_percent": 57}, "ground_state": {"method": "r²SCAN", "program": "dft", "energy_above_hull_meV_per_atom": 0, "magnetic_order": "ferromagnetic"}, "notes_on_the_results": {"notes": ["The plasma frequency is 2.52 eV in the ab plane and 1.70 along c, with a root mean square of 2.28.", "The resistivity times λ is 24.3 × 10⁻¹⁶ Ω m² in the ab plane and 48.4 along c, with a harmonic mean of 29.2.", "The mean plasma frequency is 2.02 eV for the majority spin and 1.05 eV for the minority spin, which add in squares. In these sums the two spins have 0.58 and 0.02 states per eV and atom, with root-mean-square velocities of 2.44 and 6.57 × 10⁵ m/s. With one relaxation time, the current's spin polarisation is 57%, in favour of the majority spin.", "The remaining notes are on the crystal's structure and ground state.", "Learned potentials relaxed some other structures of this formula and put them higher, and DFT didn't calculate them, so one may still be lower."]}, "run_times": {"this_property": ["r²SCAN single point with band energies (6 atoms, 864 k-points, bands at 64 k-points, spin-polarised): 19 s on 4 vCPUs (AMD EPYC).", "r²SCAN single point with band energies, 7 runs (6 atoms, 864 k-points, spin-polarised): from 11 s (bands at 150 k-points) to 18 s (bands at 320 k-points) on 16 vCPUs (AMD EPYC), summing to 1.7 min.", "BoltzTraP2, band interpolation and Boltzmann transport, 4 runs (6 atoms, 23 bands): from 13 s (312 irreducible k-points) to 26 s (768 irreducible k-points) on 4 vCPUs (AMD EPYC), summing to 69 s.", "Together these used 33 vCPU-minutes."]}}